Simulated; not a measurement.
{"material": "amorphous SiO₂/largely crystalline HfO₂ with an oxide layer of 75% Rb and 25% Nb", "family": "dipole layers between amorphous silica and largely crystalline hafnia", "design": {"dopant": "Nb", "codopant": "Rb", "share": 75}, "added_cations_1e14_per_cm2": {"Nb": 1.81, "Rb": 5.44}, "method": "Learned potentials made this structure. NEP89 quenched the two films, and PET-MAD relaxed them, and then, with every mass set to 25 u, melted the middle of the stack at 5000 K, held it at 3200 K for 4.5 ps, cooled it to 1400 K in 9 ps and then to 100 K, and relaxed it. r²SCAN at 500 eV (PAW, Γ point, dipole correction) then relaxed it for up to 12 steps, towards 0.12 eV/Å. Atoms tagged 0 stayed where the potentials put them, and those tagged 2 moved as one body. The undoped stacks' and crystalline oxides' values were calculated beforehand in the DFT code, with the same PAW files. A threshold shift is the vacuum step of a blank, which is the same stack with a layer of HfO₂, less this stack's.", "check_against_measurements": "This method missed its check: for six elements, differences between mean shifts were 0.32 V off, where 0.25 was allowed and predicting no change gives 0.44. That supports a large change's direction, and not its size. The other quantities are unchecked. No measured shift was compared for Nb. No measured shift was compared for Rb.", "limits": "There is no silicon channel, gate metal or fixed charge, and the layer was put at the interface by hand. The potentials have no explicit long-range electrostatics. PET-MAD's energies favour large dipoles more than r²SCAN's do, so it probably exaggerates differences between layers. The slab's free faces can set its gap. The melt's height is fixed by an assumed volume for each oxide, which the added thickness mostly repeats.", "note": "This is one small glass. Its step scatters from glass to glass by 0.6 to 1.2 V, depending on the layer, so only the mean of many is a prediction. A state's shares are as the DFT code divides it among the atoms, and another division would give other shares.", "zero_of_the_shifts": "The blank only adds HfO₂ to HfO₂, which should shift nothing, yet its vacuum step lies 0.26 ± 0.05 V from that of the stack with no layer, for an unknown cause. So the zero of these shifts is unsure by about that much, and those from the blank were mostly more negative than the measured ones.", "threshold_shift_of_all_cells_V": {"mean": -1.664, "standard_error": 0.115, "cells": 126, "mean_from_the_stack_with_no_layer": -1.396}, "r2SCAN": {"vacuum_step_hafnia_less_silica_eV": 1.176, "slab_gap_eV": 2.981, "highest_filled_state_shares": {"O": 0.95, "Si": 0.0, "Hf": 0.04, "Nb": 0.0, "Rb": 0.0}, "lowest_empty_state_shares": {"O": 0.69, "Si": 0.22, "Hf": 0.0, "Nb": 0.01, "Rb": 0.08}, "threshold_shift_V": -2.866, "largest_force_left_eV_per_angstrom": 0.074, "dopants": {"Nb": {"effective_coordination_number": 4.89, "oxygen_bond_angstrom": 1.929, "share_of_its_oxygens_on_Si": 0.18, "share_of_its_oxygens_on_Hf": 0.73}, "Rb": {"effective_coordination_number": 5.62, "oxygen_bond_angstrom": 2.87, "share_of_its_oxygens_on_Si": 0.59, "share_of_its_oxygens_on_Hf": 0.41}}, "Si_O_Si_bridges": 46, "oxygens_on_one_Si": 4, "O_O_bonds": 0}, "structure_from_the_learned_potentials": {"cell_angstrom": [10.5, 10.5, 29.0], "elements": "O O O O O O O O O Si O O Si Si O Si Si Si O O O O O O O Si O O O O O Si O O O O O O O O O O Si Si Si O Si O O O Si O O O Si Si O O Si Si Si O Si O Si Si O O Si O Si Si O Hf O O O O O O O Hf Hf O O O Hf Hf O Hf O O O Hf Hf O Hf O O O Hf O O O O O O Hf O O O O Hf O O Hf O Hf Hf O O O O Hf O Hf O O O O O Hf O Hf Hf O Hf Hf O Hf O Hf O O Nb Rb Rb O O O Rb O O Rb O Rb O O Rb Nb", "tags": "1001000100101011101011011101100011011110001100100000001011101111101100002221211212211121211222111111121212112122211111221221121112222212212221221111111111111111", "positions_angstrom": [[2.453, 2.816, 9.88], [7.977, 2.748, 6.658], [0.426, 9.484, 7.24], [2.649, 9.852, 12.121], [2.584, 2.646, 5.53], [4.185, 0.449, 5.991], [9.515, 9.741, 5.053], [1.658, 5.631, 9.741], [2.039, 4.202, 7.556], [7.746, 1.691, 7.853], [0.109, 9.994, 12.028], [6.371, 1.012, 7.396], [2.597, 1.414, 9.25], [0.568, 9.525, 5.614], [6.16, 3.961, 12.459], [5.276, 4.982, 9.483], [1.573, 5.799, 11.356], [9.56, 9.828, 8.028], [6.326, 10.032, 10.037], [1.297, 8.131, 5.116], [8.632, 6.164, 9.868], [4.042, 0.642, 9.492], [8.597, 4.931, 5.416], [8.826, 8.151, 11.685], [7.52, 1.969, 9.463], [2.353, 2.999, 12.959], [0.085, 3.268, 6.028], [7.949, 5.798, 12.327], [5.698, 5.949, 10.781], [8.351, 9.051, 7.272], [9.152, 0.88, 7.858], [5.559, 10.349, 6.649], [3.899, 2.666, 12.567], [10.488, 6.041, 11.731], [2.138, 6.81, 7.292], [1.46, 0.435, 10.021], [9.624, 9.385, 9.57], [6.019, 1.571, 11.622], [2.159, 2.979, 14.55], [9.245, 4.48, 8.0], [2.243, 1.184, 7.682], [7.773, 6.522, 7.367], [8.999, 6.572, 11.381], [3.396, 8.446, 11.716], [9.147, 3.828, 6.492], [1.614, 5.299, 5.233], [5.18, 2.956, 11.644], [8.038, 7.598, 5.03], [1.598, 0.23, 5.28], [6.657, 4.666, 8.627], [1.607, 3.85, 6.038], [4.051, 5.562, 8.55], [10.165, 6.702, 6.396], [6.602, 9.758, 5.509], [7.022, 0.87, 10.579], [1.216, 6.734, 5.957], [1.414, 1.759, 12.378], [1.935, 4.467, 12.258], [4.847, 9.754, 9.397], [2.69, 1.112, 6.113], [6.323, 5.57, 12.268], [2.4, 7.142, 11.706], [9.329, 9.587, 11.133], [4.071, 8.604, 10.241], [1.46, 0.315, 11.62], [8.066, 5.465, 8.548], [4.937, 3.566, 10.185], [8.321, 0.332, 11.39], [8.619, 6.443, 5.994], [5.19, 9.317, 7.881], [2.451, 5.576, 8.304], [8.099, 9.102, 5.66], [5.56, 4.034, 22.152], [4.091, 7.534, 23.54], [2.795, 2.287, 23.914], [9.839, 1.043, 19.287], [5.237, 9.284, 23.965], [4.174, 6.098, 19.855], [4.161, 5.638, 15.737], [8.09, 4.035, 21.962], [0.611, 2.542, 17.04], [6.677, 5.784, 22.443], [1.426, 2.287, 22.44], [2.903, 0.132, 15.562], [1.447, 3.1, 19.902], [4.756, 8.429, 15.774], [1.428, 9.286, 22.437], [8.972, 7.336, 19.714], [10.488, 2.284, 23.966], [2.45, 1.84, 16.406], [6.848, 5.814, 20.386], [2.796, 9.289, 23.912], [2.794, 5.79, 23.913], [4.09, 0.534, 23.542], [7.74, 4.083, 19.679], [2.462, 7.615, 17.591], [3.204, 4.137, 19.891], [2.131, 0.233, 17.967], [9.078, 3.341, 18.292], [6.433, 3.852, 18.227], [3.627, 9.53, 17.295], [2.841, 7.536, 21.955], [1.563, 5.757, 20.251], [5.235, 5.783, 23.965], [1.64, 9.142, 20.306], [8.045, 5.787, 23.919], [7.048, 2.224, 20.315], [5.518, 2.047, 18.268], [0.31, 4.036, 22.153], [6.632, 9.315, 20.361], [0.312, 7.536, 22.152], [10.489, 9.286, 23.965], [9.341, 7.535, 23.545], [10.482, 7.854, 18.555], [9.964, 10.357, 16.974], [2.255, 5.948, 16.578], [9.453, 5.351, 19.64], [0.391, 9.861, 18.856], [4.089, 4.033, 23.543], [8.091, 0.536, 21.96], [7.518, 1.044, 18.025], [8.047, 2.287, 23.92], [8.092, 7.534, 21.961], [0.412, 4.234, 18.582], [0.407, 5.384, 16.791], [6.678, 2.286, 22.445], [2.536, 4.55, 17.991], [4.251, 2.509, 16.761], [7.368, 7.495, 18.539], [2.84, 0.536, 21.956], [5.562, 0.536, 22.153], [9.343, 0.534, 23.544], [0.312, 0.536, 22.149], [1.426, 5.787, 22.439], [2.539, 7.43, 19.703], [5.237, 2.284, 23.97], [6.678, 9.285, 22.442], [8.035, 0.377, 19.912], [5.564, 7.534, 22.152], [9.34, 4.035, 23.546], [8.046, 9.288, 23.918], [5.776, 7.519, 19.774], [2.838, 4.036, 21.958], [10.488, 5.786, 23.967], [9.292, 1.64, 17.193], [0.618, 9.188, 14.785], [10.352, 3.063, 10.137], [4.222, 8.57, 19.089], [4.3, 2.542, 19.687], [8.531, 2.043, 15.605], [6.406, 4.169, 15.573], [5.737, 6.219, 13.589], [9.283, 9.299, 20.156], [7.399, 9.175, 16.484], [5.157, 0.133, 17.583], [10.015, 4.125, 14.563], [4.411, 8.28, 12.921], [2.359, 7.088, 14.722], [5.165, 0.379, 14.15], [4.226, 7.129, 14.598]]}, "structure_after_r2SCAN": {"cell_angstrom": [10.5, 10.5, 29.0], "elements": "O O O O O O O O O Si O O Si Si O Si Si Si O O O O O O O Si O O O O O Si O O O O O O O O O O Si Si Si O Si O O O Si O O O Si Si O O Si Si Si O Si O Si Si O O Si O Si Si O Hf O O O O O O O Hf Hf O O O Hf Hf O Hf O O O Hf Hf O Hf O O O Hf O O O O O O Hf O O O O Hf O O Hf O Hf Hf O O O O Hf O Hf O O O O O Hf O Hf Hf O Hf Hf O Hf O Hf O O Nb Rb Rb O O O Rb O O Rb O Rb O O Rb Nb", "tags": "1001000100101011101011011101100011011110001100100000001011101111101100002221211212211121211222111111121212112122211111221221121112222212212221221111111111111111", "positions_angstrom": [[2.436, 2.843, 9.838], [7.977, 2.748, 6.658], [0.426, 9.484, 7.24], [2.636, 9.847, 12.107], [2.584, 2.646, 5.53], [4.185, 0.449, 5.991], [9.515, 9.741, 5.053], [1.646, 5.677, 9.716], [2.039, 4.202, 7.556], [7.746, 1.691, 7.853], [0.1, 10.01, 12.013], [6.371, 1.012, 7.396], [2.594, 1.424, 9.25], [0.568, 9.525, 5.614], [6.141, 4.003, 12.441], [5.278, 4.996, 9.487], [1.592, 5.855, 11.336], [9.56, 9.828, 8.028], [6.324, 10.059, 10.019], [1.297, 8.131, 5.116], [8.654, 6.192, 9.839], [4.054, 0.681, 9.462], [8.597, 4.931, 5.416], [8.774, 8.182, 11.664], [7.513, 1.987, 9.451], [2.337, 3.044, 12.926], [0.085, 3.268, 6.028], [7.979, 5.784, 12.281], [5.709, 5.971, 10.76], [8.351, 9.051, 7.272], [9.152, 0.88, 7.858], [5.559, 10.349, 6.649], [3.876, 2.699, 12.522], [10.515, 6.154, 11.7], [2.138, 6.81, 7.292], [1.47, 0.454, 10.022], [9.63, 9.391, 9.565], [6.019, 1.605, 11.613], [2.152, 3.129, 14.498], [9.245, 4.48, 8.0], [2.243, 1.184, 7.682], [7.773, 6.522, 7.367], [9.004, 6.609, 11.359], [3.443, 8.479, 11.711], [9.147, 3.828, 6.492], [1.614, 5.299, 5.233], [5.173, 2.987, 11.636], [8.038, 7.598, 5.03], [1.598, 0.23, 5.28], [6.657, 4.666, 8.627], [1.607, 3.85, 6.038], [4.051, 5.562, 8.55], [10.165, 6.702, 6.396], [6.602, 9.758, 5.509], [7.012, 0.893, 10.58], [1.216, 6.734, 5.957], [1.423, 1.775, 12.362], [1.901, 4.487, 12.181], [4.843, 9.78, 9.392], [2.69, 1.112, 6.113], [6.341, 5.608, 12.255], [2.483, 7.144, 11.693], [9.319, 9.607, 11.132], [4.045, 8.636, 10.197], [1.462, 0.323, 11.628], [8.066, 5.465, 8.548], [4.927, 3.577, 10.166], [8.319, 0.358, 11.369], [8.619, 6.443, 5.994], [5.19, 9.317, 7.881], [2.451, 5.576, 8.304], [8.099, 9.102, 5.66], [5.612, 4.374, 22.053], [4.142, 7.875, 23.44], [2.846, 2.628, 23.816], [9.911, 1.345, 19.154], [5.289, 9.624, 23.866], [4.266, 6.395, 19.826], [4.339, 5.97, 15.835], [8.142, 4.376, 21.863], [0.686, 2.92, 16.99], [6.728, 6.124, 22.344], [1.478, 2.628, 22.341], [2.96, 0.38, 15.509], [1.525, 3.43, 19.845], [4.857, 8.728, 15.695], [1.479, 9.626, 22.338], [8.999, 7.702, 19.526], [10.54, 2.624, 23.867], [2.483, 2.079, 16.414], [6.924, 6.15, 20.28], [2.847, 9.629, 23.813], [2.846, 6.131, 23.814], [4.142, 0.874, 23.443], [7.8, 4.42, 19.603], [2.47, 7.948, 17.559], [3.302, 4.44, 19.824], [2.232, 0.551, 17.912], [9.168, 3.668, 18.274], [6.487, 4.149, 18.152], [3.713, 9.82, 17.223], [2.892, 7.876, 21.856], [1.599, 6.107, 20.1], [5.287, 6.124, 23.866], [1.638, 9.407, 20.166], [8.096, 6.127, 23.82], [7.104, 2.541, 20.202], [5.595, 2.335, 18.222], [0.362, 4.377, 22.054], [6.723, 9.647, 20.246], [0.363, 7.877, 22.053], [10.54, 9.626, 23.866], [9.393, 7.876, 23.446], [10.254, 8.318, 18.156], [10.12, 10.8, 16.789], [2.355, 6.262, 16.57], [9.498, 5.738, 19.516], [0.429, 10.164, 18.717], [4.141, 4.374, 23.444], [8.142, 0.876, 21.861], [7.601, 1.355, 17.926], [8.098, 2.628, 23.821], [8.143, 7.875, 21.862], [0.493, 4.59, 18.549], [0.501, 5.744, 16.75], [6.729, 2.626, 22.346], [2.636, 4.849, 17.932], [4.293, 2.772, 16.696], [7.358, 7.818, 18.396], [2.892, 0.877, 21.857], [5.614, 0.876, 22.054], [9.395, 0.875, 23.444], [0.363, 0.876, 22.05], [1.477, 6.128, 22.34], [2.678, 7.751, 19.696], [5.289, 2.625, 23.87], [6.73, 9.626, 22.343], [8.12, 0.698, 19.833], [5.616, 7.875, 22.053], [9.392, 4.376, 23.447], [8.098, 9.629, 23.819], [5.853, 7.844, 19.694], [2.889, 4.376, 21.859], [10.539, 6.126, 23.868], [9.363, 2.013, 17.112], [0.71, 9.302, 14.88], [10.336, 3.091, 10.243], [4.3, 8.885, 19.011], [4.363, 2.832, 19.622], [8.602, 2.463, 15.527], [6.445, 4.341, 15.528], [5.787, 6.306, 13.553], [9.385, 9.617, 20.081], [7.58, 9.459, 16.396], [5.239, 0.431, 17.465], [10.118, 4.486, 14.582], [4.55, 8.388, 12.827], [2.501, 7.254, 14.641], [5.308, 0.714, 14.339], [4.37, 7.346, 14.596]]}, "run_times": ["melt and quench of 2 cells with the learned potential PET-MAD, 64 runs (160 atoms): 2,134 to 6,205 s each on 4 vCPUs (AMD EPYC, Intel Xeon).", "r²SCAN relaxation, 126 runs (160 atoms): 122 to 906 s each on 16 vCPUs (AMD EPYC, Intel Xeon).", "HSE06 single point, 4 runs (160 atoms): 405 to 897 s each on 16 vCPUs (AMD EPYC, Intel Xeon)."]}